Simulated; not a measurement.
{"property": "binding energies and charge levels of a defect pair", "host": "wurtzite ZnO", "formula": "ZnO", "space_group": "P6_3mc", "defect": "Al on a site of Zn next to Cl on a site of O", "symbol": "Al_Zn–Cl_O", "method": "The defects' values and the gaps are calculated by DFT, and not measured. The main ones are the hybrid HSE06's, with PBE0's and r²SCAN's beside them where those were obtained. The program is the DFT code, a plane-wave PAW code, at 420 eV, with one mean-value k-point in each supercell. In every functional the cell is held at r²SCAN's lattice, and the host's sites and the distances between them are r²SCAN's. At each charge r²SCAN relaxed many starts in the small cell (sites, bonds made or broken, spins and random moves), and the best of those in the main cell. HSE06 then relaxed the best few at the charges that might be stable, with further starts where a carrier might settle on one atom. PBE0, whose gap is wider, relaxed HSE06's lowest states again. Charged cells have Kumagai and Oba's correction (Phys. Rev. B 89, 195205), by our own code, with the static permittivity. Band edges are the perfect crystal's in the same functional, a hybrid's from a coarse mesh plus r²SCAN's change to a fine one, and they aren't shifted to the measured gap. As a check of the size, r²SCAN's lowest structures were relaxed again in the large cell. There is no spin–orbit coupling, dispersion term or vibrational energy. Each run's spin is collinear and fixed. Open shells with no net spin were tried only on dangling bonds in a covalent crystal, or where some moments had turned over by themselves. Holes on separate anions were mostly tried only with parallel spins, so their net spin is undecided.", "known_error": "Against 60 measured levels of pairs, most of them in Si and none a deep one in an oxide, this method's HSE06 missed by 0.09 eV on average and by at most 0.42, so close levels or spins may be in the wrong order, and 14 of the 60 came out metastable or at or beyond a band's edge. Against 18 measured binding energies HSE06 missed by 0.21 eV on average and by at most 0.74, nearly always binding too strongly. Other functionals' values weren't checked against measurements. Levels in wide-gap oxides and nitrides are probably less sure, since they move with the share of exact exchange. The large cell moved about 95% of r²SCAN's levels and bindings by 0.09 eV or less, though it tends to move a layered host's further. Searching 61 defects again, with three times the random moves, found a lower state in HSE06 for 5 of them, by 0.2 to 0.5 eV, and at 7 of 183 stable charges.", "definitions": "The two parts are nearest neighbours of their kinds of site, and an interstitial lies beside its partner or on an atom beside it. A binding energy is the separate parts' energy less the pair's, so it's positive where they attract. At a fixed charge the parts share it in the cheapest way that their counted states allow, which may leave a hole (h⁺) or an electron (e⁻) to the crystal. At a given Fermi level each has its own stable charge, and electrons come and go at that level. A neutral defect is the lowest of its neutral state and its charged ones with their carriers given to the crystal, at the band's edge or self-trapped. Each charge has the lowest sites, shape and spin that were found for it, so a level may join states on unlike sites. Levels are thermodynamic. Stable charges, structures and unlabelled values are HSE06's. A level at or just beyond an edge is of a localised state, and may lie inside the real gap, above all where HSE06's is too narrow. Another functional's values are for the same charges, from its own valence band, and may lie outside its own gap. They're left out where no such state was obtained in it, or its lowest isn't counted. A state isn't counted if a carrier has over 30% of its weight spread on the far half of the atoms, so shallow, hydrogen-like levels are missing, and such a donor or acceptor shows as charged across the gap. Nor is one in which the host breaks down at an extreme charge, by joining its anions with more holes than the parts bring or by further atoms leaving their sites, though most that have a milder charge's shape do count, as do most pairs with v_O at +2. Such states weren't searched in full. A state's energy is its cell's less the perfect cell's, with its electrons exchanged at the valence band's top and no reservoir for its atoms. Its nearest atoms are in Å from its middle. An atom's moment is the spin in its share of the cell, which can be a neighbour's dangling bond's. A small v is a vacancy.", "notes_with_values_in_HSE06_unless_they_name_another_method": [], "band_gap_eV": {"HSE06": 2.53, "PBE0": 3.21, "r2SCAN": 1.24}, "binding_energies": {"at_fixed_charge": [{"reaction": "Al_Zn(+1) + Cl_O(+1) → Al_Zn–Cl_O(+2)", "binding_eV": {"HSE06": -0.9, "PBE0": -0.9, "r2SCAN": -0.93, "r2SCAN_in_the_large_cell": -0.94}}], "by_fermi_level_in_HSE06": [{"fermi_level": "the valence band's top", "reaction": "Al_Zn(+1) + Cl_O(+1) → Al_Zn–Cl_O(+2)", "binding_eV": {"HSE06": -0.9}}, {"fermi_level": "mid-gap", "reaction": "Al_Zn(+1) + Cl_O(+1) → Al_Zn–Cl_O(+2)", "binding_eV": {"HSE06": -0.9}}, {"fermi_level": "the conduction band's bottom", "reaction": "Al_Zn(+1) + Cl_O(+1) → Al_Zn–Cl_O(+2)", "binding_eV": {"HSE06": -0.9}}], "between_neutral_defects_in_HSE06": {"binding_eV": {"HSE06": -0.9}, "with_their_carriers_in_the_crystal": ["Al_Zn–Cl_O(+2)", "Al_Zn(+1)", "Cl_O(+1)"]}, "further_apart_in_r2SCAN": {"charge": 2, "about": "Some pairings beyond nearest neighbours, on the nearest pair's kinds of site, each relaxed once at its spin, with no search. A negative energy means that it's bound more strongly.", "pairings": [{"sites_apart_Å": 3.23, "energy_above_the_nearest_pair_eV": {"r2SCAN": -0.43}}, {"sites_apart_Å": 3.79, "energy_above_the_nearest_pair_eV": {"r2SCAN": -0.58}}, {"sites_apart_Å": 3.79, "energy_above_the_nearest_pair_eV": {"r2SCAN": -0.54}}, {"sites_apart_Å": 4.57, "energy_above_the_nearest_pair_eV": {"r2SCAN": -0.63}}, {"sites_apart_Å": 4.57, "energy_above_the_nearest_pair_eV": {"r2SCAN": -0.62}}]}}, "stable_charges_in_HSE06": [2], "charge_transition_levels": [], "parts_alone": {"Al_Zn": {"stable_charges_in_HSE06": [1], "charge_transition_levels": []}, "Cl_O": {"stable_charges_in_HSE06": [1], "charge_transition_levels": []}}, "states": [{"method": "HSE06", "charge": 2, "stable_for_fermi_levels_eV": [0.0, 2.53], "net_spin_μB": 0, "structure": "One Al lies 0.89 Å from a 4-fold site of Zn, with 4 O at 1.78 to 1.91 Å, 1 Cl at 2.67 Å and 3 Zn at 2.75 Å. One Cl lies on a 4-fold site of O, with 3 Zn at 2.37 to 2.38 Å, 1 Al at 2.67 Å and 3 O at 3.03 to 3.04 Å. Those two atoms are 2.67 Å apart.", "energy_eV": {"HSE06": 2260.29}, "of_which_Kumagai_Oba_correction_eV": 0.764, "nearest_atoms": ["Al 0.00 0.00 -1.34", "Cl 0.00 0.00 1.34", "O 1.53 -0.89 -1.14", "O -1.53 -0.89 -1.14", "O 0.00 1.76 -1.14", "O 0.00 -0.01 -3.24", "Zn 1.87 -1.10 2.28", "Zn -1.87 -1.10 2.28", "Zn 0.00 2.18 2.30", "Zn 0.00 2.03 -3.18", "Zn 1.76 -1.02 -3.19", "Zn -1.76 -1.02 -3.19"], "next_state_found": {"method": "HSE06", "higher_by_eV": {"HSE06": 0.3}, "net_spin_μB": 0, "structure": "One Al lies 0.32 Å from a 4-fold site of Zn, with 3 O at 1.75 Å and 1 Cl at 2.25 Å. One Cl lies on a 4-fold site of O, with 1 Al at 2.25 Å, 3 Zn at 2.44 to 2.49 Å and 3 O at 3.11 Å. Those two atoms are 2.25 Å apart."}}], "search": {"charges_tried": [0, 1, 2, 3, 4], "r2SCAN_relaxations_in_the_small_cell": 319, "r2SCAN_relaxations_in_the_main_cell": 7, "HSE06_relaxations": 2}, "host_crystal": {"lattice": "relaxed in r²SCAN", "primitive_cell_Å": ["3.2351 0.0000 0.0000", "-1.6176 2.8017 0.0000", "0.0000 0.0000 5.2112"], "atoms_Å": ["Zn 0.0000 1.8678 5.2096", "Zn 1.6176 0.9339 2.6040", "O 0.0000 1.8678 1.9767", "O 1.6176 0.9339 4.5823"], "static_permittivity_in_r2SCAN_xx_yy_zz": [8.8, 8.8, 9.7], "supercells": {"small": {"atoms": 72, "nearest_image_Å": 10}, "main": {"atoms": 140, "nearest_image_Å": 12.4, "matrix": [[2, 4, -1], [1, -3, -1], [-4, -3, -1]], "k_point": [0.23, -0.23, 0.25]}, "large": {"atoms": 280, "nearest_image_Å": 16}}}, "run_times": ["search of many r²SCAN relaxations, four at a time, in the small cell, 9 runs (72 atoms): 287 to 1,328 s each on 16 vCPUs (AMD EPYC).", "r²SCAN relaxation, in the main cell, 13 runs: 40 to 122 s each on 8 vCPUs (AMD EPYC).", "HSE06 band edges, in the primitive cell (4 atoms): 8 s on 32 vCPUs (AMD EPYC).", "r²SCAN band edges, in the primitive cell, 2 runs (4 atoms): 5 to 10 s each on 32 vCPUs (AMD EPYC).", "HSE06 relaxation, in the main cell, 3 runs: 5 to 6 s each on one H100.", "r²SCAN relaxation, in the large cell: 57 s on 32 vCPUs (AMD EPYC).", "r²SCAN relaxation, in the large cell: 5 s on one H100.", "PBE0 relaxation, in the main cell, 2 runs: 5 to 6 s each on one H100.", "PBE0 band edges, in the primitive cell (4 atoms): 7 s on 32 vCPUs (AMD EPYC)."]}